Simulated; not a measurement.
{"formula": "VCrRu", "space_group": "P4/nmm", "property": "magnetocrystalline anisotropy and orbital moments", "method": {"name": "r²SCAN with spin–orbit coupling, in the projected form, by second variation, summed by tetrahedra", "program": "dft", "known_error": "On 20 ferromagnetic metals in our tests, given their measured structures and orders, it had the measured easy direction for 16 and the anisotropy constant within a factor of two for 10, but another order can reverse its sign. r²SCAN has no unique form for spins that can tilt. On 60 random magnets with small cells, in the DFT code but with smearing, older PAW data and coarser k-meshes, the spin–orbit part in its multicollinear form, which we trust less, differed from the projected form's by a median of 21%, and had the other sign for 6. In the projected form, second variation came within 10% of self-consistent runs for 56 of the 58 of those that had both."}, "notes": ["In the calculated order, spins are opposed in all of the Cr–Cr pairs at 2.51 Å and in all of the Cr–V pairs at 2.59 Å. The real crystal's pattern can be another.", "The anisotropy is for 0 K, and includes the dipolar energy. We haven't tested the orbital moments against measurements.", "The remaining notes are on the crystal's structure and ground state.", "r²SCAN puts the magnetic metals Cr, Fe and Co too low in energy beside many of their compounds, so one that has been made can seem unstable, most of all where that element is among its competing phases.", "r²SCAN can give a metal moments that are too large, or that the real one lacks, and can choose the wrong order."], "caution": "Some of these results are doubtful; see the notes after them.", "values": {"anisotropy_constant_MJ_per_m3": -0.17, "anisotropy_energy_meV_per_magnetic_atom": -0.02, "easy_plane_at_right_angles_to": "c", "direction_is_clear_of_the_k_point_error": true, "orbital_moments_μB": {"spins along c": {"V": -0.008, "Cr": -0.007, "Ru": 0.021}, "spins along a": {"V": -0.005, "Cr": -0.003, "Ru": 0.02}}}, "structure": {"origin_choice": 2, "cell": {"a": 2.938, "c": 9.159}, "sites": [["V", "2c", 0.25, 0.25, 0.2456], ["Cr", "2c", 0.25, 0.25, 0.923], ["Ru", "2c", 0.25, 0.25, 0.6061]], "relaxed_in": "r²SCAN", "starting_structure": "a calculated one from the Alexandria database"}, "ground_state": {"method": "r²SCAN", "program": "dft", "energy_above_hull_meV_per_atom": 98, "magnetic_order": "antiferromagnetic"}, "notes_on_the_results": {"notes": ["Spin–orbit coupling is added to the collinear state by second variation. In r²SCAN the spin moments within atomic spheres are V ±0.75, Cr ±2.01, Ru ±0.39 μB. The magnetic atoms are taken to be those of V and Cr.", "The spins lie in the plane at right angles to c. Along c they cost 0.0204 meV per magnetic atom more, so K = −0.166 MJ/m³, to within about 0.042 from the k-points and how they are summed.", "In meV per magnetic atom, the energy along a less that along c is made of −0.0026 from spin–orbit coupling in second variation with smearing, −0.0104 from removing the smearing and −0.0074 from the dipolar fields between the atoms (without a sample's shape). Half the change in each element's spin–orbit energy is V +0.0088, Cr +0.0032, Ru −0.0124. That splits what two elements cause together equally between them, and would add up to the first part if second order were exact. The shares leave out what removing the smearing adds, so they are at best a rough guide to which element causes the anisotropy.", "Orbital moments are means over a site's atoms, projected on orthogonalised (Löwdin) atomic orbitals, in second variation, and positive where parallel to the atom's spin.", "The elements' parts nearly cancel, so second variation may be far off a self-consistent result.", "The dipolar part is summed over the spin density of the run without spin–orbit coupling. It leaves out each atom's field on itself, taking an atom to be all the points that lie nearest to it. With touching spheres as the atoms, it would be −0.0076 meV per magnetic atom, in place of −0.0074.", "In its projected form, r²SCAN sees the spin density only along the direction that is being tested, so a tilt of the spins away from that direction has no exchange field.", "By the DFT code's own check, second variation's spin–orbit part may be off even in sign, through terms of higher order in the coupling or too coarse a k-mesh.", "The finest k-mesh has 1,936 points. The directions' energies are summed on it by tetrahedra, which have no smearing but converge more slowly with the k-mesh. The density, the spin and orbital moments and the elements' shares have a Gaussian smearing of 0.1 eV. The PAW data and the cutoff, of 528 eV, are the defaults of the DFT code."]}, "run_times": {"this_property": ["r²SCAN single point (12 atoms, 242 k-points, spin-polarised): 50 s on 4 vCPUs (Intel Xeon).", "NumPy and SciPy, dipolar sum over the spin density: 18 s on 4 vCPUs (Intel Xeon).", "r²SCAN single point with force-theorem magnetic anisotropy, continued from the converged state, 2 runs (12 atoms, 242 k-points, spin-polarised): 5.1 min and 14 min (1,936-point k-mesh for the non-self-consistent bands) on 4 vCPUs (Intel Xeon).", "Together these used 79 vCPU-minutes."]}}